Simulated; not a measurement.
{"title": "On amorphous AlF₃, one Al atom takes 2 hfac in exchange for the surface's halide", "sort": "ligand exchange", "process": "A model of a step in thermal atomic layer etching. Materials and reagents are varied systematically, so this pair needn't be a known or workable etch.", "surface": "amorphous AlF₃. The reacting atom is one of the top Al atoms, chosen for its low coordination. It starts with 5 F as neighbours, of which 1 F is terminal.", "notation": "Each energy is that of its equation's right side less the left, so it's negative where energy is released. What isn't in square brackets is a gas. hfac is hexafluoroacetylacetonate.", "series": [{"series": "On fluorides and fluorinated surfaces, a metal atom takes 2 hfac in exchange for the surface's halide", "what_changes": "the surface", "here": "amorphous AlF₃"}, {"series": "On surfaces of AlF₃, a metal atom takes 2 hfac in exchange for the surface's halide", "what_changes": "the face or the site", "here": "amorphous AlF₃"}, {"series": "On amorphous AlF₃, one Al atom takes 2 of an anionic ligand in exchange for the surface's halide", "what_changes": "the ligand", "here": "hfac"}, {"series": "On amorphous AlF₃, one Al atom takes one hfac after another", "what_changes": "their number", "here": 2}], "method": {"slab": "The slab is the lowest of 16 melts that were quenched within about 25 ps by the learned potential PET-MAD with D3(BJ). Both its sides were relaxed in r²SCAN+rVV10 before its lowest atoms were held. For this record DFT relaxed all but the 46 held atoms of the slab's 104 (Al₂₆F₇₈), in a periodic cell of 11.80 by 11.80 Å at 90° (1.39 nm²) that is 30 Å high.", "dft": "Plane-wave PAW DFT in our DFT code, with a cutoff of 570 eV (around which the plane waves fade out), the Γ point alone, Gaussian smearing of 0.02 eV and a dipole correction. Each gas is one molecule in a box, at the same cutoff. Structures were converged on r²SCAN+rVV10's own forces, to 0.03 eV/Å unless a doubt says otherwise, by our optimiser, in which a learned potential only chooses the next point. Each energy is then a single point with a search for lower electronic states, magnetic ones included. The values in HSE06-D3(BJ), rev-vdW-DF2, RPBE and ωB97M-V are such single points on r²SCAN+rVV10's structures, and not those methods' own minima or saddles. RPBE has no dispersion term, so can put a state that dispersion binds, as it does a large adsorbed molecule, far too high.", "search": "Each changed surface was searched with the potential PET-MAD-S 1.6, learned from r²SCAN without spin, with D3(BJ) added, in 144 to 576 relaxations from random starts, short hot dynamics, ligands placed anew and hops of anions. Only forms in which every ligand is whole and bonded to the reacting atom, and no other metal atom has moved by over 1.6 Å, were counted. Those counts include a deeper search, from new starts and with more moves of anions, for the surface with 2 hfac on its Al atom and 2 F fewer and the surface without its Al atom and 3 F. The vacancy was also searched without the limit on moves, which gained 0.1 eV at most. Molecules' shapes and spins were searched with the learned potential OrbMol-v2. DFT relaxed the lowest one or few of each, and its own lowest is given. A lower form may exist."}, "known_errors": ["This sort missed our check against the temperatures at which chlorosilanes and TiCl₄ begin to etch fluoride powders, which tests only an order. Over 17 cases, the energy of an atom's whole removal from one flat face in r²SCAN+rVV10 put 28 of 38 like pairs (74%) in the measured order, where the mark was 75% and chance gives 50%. Those cases rest on seven slabs, and no other ligand or sort of surface was tested.", "A search with twice the effort and another seed led DFT to a form of one of the changed surfaces over 0.1 eV lower in 11 of 46 repeated cases (by up to 1.33 eV). Those repeats were made without any deeper search. On halides, slabs with 1.5 to 2.1 times the atoms changed 12 cases' energies by 0.076 eV on average (2.1% of their mean size), and by at most 0.22. VASP, on the same structures and where it found the same total moments, changed 26 cases' energies by 0.035 eV on average (1.3% of their mean size), and by at most 0.18. A finer k-mesh changed 24 cases' energies by 0.007 eV on average (0.2% of their mean size), and by at most 0.08.", "With two or more ligands on the atom, one search alone can miss a far lower form. ", "Molecules and crystals passed our check of the changes between like cases, against measured or tabulated enthalpies, which include the vibrations that these energies lack. r²SCAN+rVV10's mean errors, with their shares of the enthalpies' mean size, were 0.17 eV (5%) for 19 sublimations of halides, 0.10 eV (9%) for 13 gaseous dimers and adducts, 0.31 eV (33%) for 9 gas reactions that each exchange two to four F for Cl (half of it from InF₃ alone) and 0.33 eV (35%) for 4 reactions that form gaseous acetylacetonates. In the first two groups its values mostly lie above the enthalpies. On r²SCAN+rVV10's structures the four shares were 4, 8, 50 and 52% in HSE06-D3(BJ); 11, 10, 39 and 46% in rev-vdW-DF2; 43, 42, 41 and 53% in RPBE; 4, 5, 35 and 24% in ωB97M-V.", "Energies are electronic ones, extrapolated to no smearing, with no zero-point, thermal or entropy terms and no spin–orbit coupling. They hold for this slab and coverage, and the slab's size wasn't varied for this case.", "These are differences between minima. No barrier was calculated, nor any decomposition of the ligands, and each gas is the one written molecule, though some would condense or form larger ones."], "doubts": ["An amorphous surface has many unlike sites, and this is one site of one small model.", "Some of these results are doubtful; see the notes after them."], "values": [{"quantity": "energy to take up the last ligand from its acid", "definition": "[the surface with 1 hfac on its Al atom and 1 F fewer] + Hhfac → [the surface with 2 hfac on its Al atom and 2 F fewer] + HF", "eV": {"r²SCAN+rVV10": -0.25, "HSE06-D3(BJ)": -0.19, "rev-vdW-DF2": -0.11, "RPBE": 0.82, "ωB97M-V": -0.26}, "agreement": "The 4 methods with dispersion agree on the sign, and span 0.15 eV, or 60% of r²SCAN+rVV10's value. RPBE, without dispersion, has the opposite sign to r²SCAN+rVV10."}, {"quantity": "energy for the atom to leave with its ligands", "definition": "[the surface with 2 hfac on its Al atom and 2 F fewer] → [the surface without its Al atom and 3 F] + AlF(hfac)₂", "eV": {"r²SCAN+rVV10": 3.97, "HSE06-D3(BJ)": 3.39, "rev-vdW-DF2": 3.23, "RPBE": 0.87, "ωB97M-V": 3.83}, "agreement": "The 4 methods with dispersion agree on the sign, and span 0.74 eV, or 19% of r²SCAN+rVV10's value. RPBE, without dispersion, has the same sign as r²SCAN+rVV10."}, {"quantity": "energy for the atom to leave as its plain halide", "definition": "[the starting surface] → [the surface without its Al atom and 3 F] + AlF₃", "eV": {"r²SCAN+rVV10": 4.39, "HSE06-D3(BJ)": 3.93, "rev-vdW-DF2": 3.69, "RPBE": 2.43, "ωB97M-V": 4.2}, "agreement": "The 4 methods with dispersion agree on the sign, and span 0.70 eV, or 16% of r²SCAN+rVV10's value. RPBE, without dispersion, has the same sign as r²SCAN+rVV10."}, {"quantity": "energy of the whole removal from this site", "definition": "[the starting surface] + 2 Hhfac → [the surface without its Al atom and 3 F] + AlF(hfac)₂ + 2 HF", "eV": {"r²SCAN+rVV10": 3.32, "HSE06-D3(BJ)": 2.89, "rev-vdW-DF2": 2.86, "RPBE": 1.97, "ωB97M-V": 3.12}, "agreement": "The 4 methods with dispersion agree on the sign, and span 0.46 eV, or 14% of r²SCAN+rVV10's value. RPBE, without dispersion, has the same sign as r²SCAN+rVV10."}], "states": {"about": "All of these are r²SCAN+rVV10's, unless a key names another method. An atom's number is its place in the cell, and a bonded neighbour is any atom within about 1.3 times the sum of the covalent radii. A slab's gap and edges are those of the whole thin slab at its k-points, surface states and underside included, so they aren't the material's own. Where a molecule has no bound empty level, its LUMO is a state of its box. The dipole is the whole cell's, and is positive where its positive end is on top. Numbers differ from state to state. Positions are those of the reacting atom, its ligands and their bonded neighbours, or of the atoms around a vacancy, with the vacuum along +z.", "each": [{"state": "the starting surface", "formula": "Al₂₆F₇₈", "bonded_neighbours_Å": {"Al17": "F99 1.64, F79 1.80, F37 1.80, F102 1.83, F95 1.86"}, "bonds_that_tie_it_to_the_surface_Å": {"Al17": [1.8, 1.8, 1.83, 1.86]}, "bader_charges_e": {"Al17": 2.64}, "gap_eV": {"r²SCAN+rVV10": 6.56, "HSE06-D3(BJ)": 7.94}, "band_edges_from_the_vacuum_eV": {"r²SCAN+rVV10": {"highest_filled": -9.36, "lowest_empty": -2.8}, "HSE06-D3(BJ)": {"highest_filled": -10.57, "lowest_empty": -2.63}}, "dipole_e_Å": 0.62, "positions_Å": "Al17 8.90 16.93 15.01; F37 7.12 16.92 14.73; F79 10.69 17.07 14.83; F95 8.91 18.77 14.82; F99 8.87 16.38 16.55; F102 8.98 15.66 13.69"}, {"state": "the surface with 1 hfac on its Al atom and 1 F fewer", "formula": "Al₂₆C₅HO₂F₈₃", "other_starts_relaxed_by_dft_lie_higher_by_eV": [0.22], "bonded_neighbours_Å": {"Al17": "F98 1.80, F78 1.81, F101 1.90, F94 1.95, O116 1.85, O104 1.88"}, "bonds_that_tie_it_to_the_surface_Å": {"Al17": [1.8, 1.81, 1.9, 1.95]}, "ligands'_bonds_to_metal_atoms_Å": ["hfac: O104–Al17 1.88, O116–Al17 1.85"], "rise_from_its_starting_place_Å": 0.07, "bader_charges_e": {"Al17": 2.64, "O104": -1.3, "O116": -1.3, "sum over the ligands": -0.86}, "gap_eV": {"r²SCAN+rVV10": 3.62, "HSE06-D3(BJ)": 4.48}, "dipole_e_Å": 1.28}, {"state": "the surface with 2 hfac on its Al atom and 2 F fewer", "formula": "Al₂₆C₁₀H₂O₄F₈₈", "other_starts_relaxed_by_dft_lie_higher_by_eV": [0.0], "bonded_neighbours_Å": {"Al17": "F100 1.81, F79 1.89, F37 1.89, O103 1.83, O117 1.86, O129 1.89"}, "bonds_that_tie_it_to_the_surface_Å": {"Al17": [1.81, 1.89, 1.89]}, "ligands'_bonds_to_metal_atoms_Å": ["hfac: O103–Al17 1.83, O115–Al14 1.85", "hfac: O117–Al17 1.86, O129–Al17 1.89"], "rise_from_its_starting_place_Å": 0.34, "bader_charges_e": {"Al17": 2.65, "O103": -1.33, "O115": -1.32, "O117": -1.3, "O129": -1.3, "sum over the ligands": -1.74}, "gap_eV": {"r²SCAN+rVV10": 3.08, "HSE06-D3(BJ)": 3.93}, "band_edges_from_the_vacuum_eV": {"r²SCAN+rVV10": {"highest_filled": -7.52, "lowest_empty": -4.44}, "HSE06-D3(BJ)": {"highest_filled": -8.03, "lowest_empty": -4.09}}, "dipole_e_Å": 1.34, "positions_Å": "Al14 8.87 19.81 13.18; Al17 8.85 16.14 15.36; F37 7.21 16.83 14.71; F79 10.29 17.19 14.72; F100 8.94 15.35 13.73; O103 8.56 17.29 16.75; C104 8.48 18.24 17.56; C105 8.04 17.78 18.96; F106 7.96 18.77 19.84; F107 6.84 17.19 18.88; F108 8.91 16.87 19.43; C109 8.74 19.59 17.36; C110 9.01 20.17 16.12; C111 9.42 21.66 16.13; F112 10.74 21.74 15.94; F113 9.13 22.26 17.30; F114 8.81 22.35 15.16; O115 8.98 19.58 15.01; H116 8.71 20.23 18.22; O117 7.78 14.75 15.99; C118 8.00 13.94 16.93; C119 6.80 13.05 17.25; F120 5.71 13.80 17.47; F121 7.00 12.29 18.33; F122 6.54 12.24 16.21; C123 9.18 13.80 17.64; C124 10.28 14.58 17.27; C125 11.54 14.58 18.15; F126 11.35 15.49 19.12; F127 11.75 13.40 18.74; F128 12.63 14.94 17.47; O129 10.30 15.39 16.31; H130 9.26 13.09 18.45"}, {"state": "Hhfac", "formula": "C₅H₂O₂F₆", "bonded_neighbours_Å": {"H1": "O14 1.01"}, "bader_charges_e": {"H1": 0.65, "O14": -1.16}}, {"state": "HF", "formula": "HF", "bonded_neighbours_Å": {"H1": "F2 0.92"}, "bader_charges_e": {"H1": 0.72, "F2": -0.72}}, {"state": "the surface without its Al atom and 3 F", "formula": "Al₂₅F₇₅", "other_starts_relaxed_by_dft_lie_higher_by_eV": [0.28, 0.29, 0.43, 0.45, 0.72], "bonded_neighbours_Å": {"F36": "Al21 1.72, Al14 1.96", "F92": "Al14 1.66", "Al10": "F100 1.73, F44 1.73, F66 1.75, F70 1.76, F59 1.83", "Al14": "F92 1.66, F35 1.85, F45 1.86, F66 1.86, F89 1.87, F36 1.96", "Al21": "F26 1.71, F36 1.72, F37 1.75, F42 1.80, F75 1.82", "Al23": "F76 1.71, F97 1.73, F59 1.74, F96 1.76, F34 1.80", "F96": "Al23 1.76, Al16 1.88", "Al16": "F30 1.63, F87 1.76, F88 1.80, F81 1.87, F96 1.88"}, "gap_eV": {"r²SCAN+rVV10": 6.15, "HSE06-D3(BJ)": 7.52}, "dipole_e_Å": 0.1, "positions_Å": "Al10 11.56 5.80 13.32; Al14 8.76 7.96 13.40; Al16 12.35 1.02 14.53; Al21 5.82 6.28 13.56; Al23 10.15 2.70 12.50; F36 7.53 6.43 13.46; F92 8.89 7.92 15.05; F96 10.89 2.07 13.97"}, {"state": "AlF(hfac)₂", "formula": "AlC₁₀H₂O₄F₁₃", "bonded_neighbours_Å": {"Al1": "F2 1.65, O29 1.83, O3 1.83, O17 1.89, O15 1.89"}, "bader_charges_e": {"Al1": 2.61, "F2": -0.87, "O3": -1.32, "O15": -1.28, "O17": -1.28, "O29": -1.32}, "homo_lumo_gap_eV": {"r²SCAN+rVV10": 3.45, "HSE06-D3(BJ)": 4.32}, "positions_Å": "Al1 11.35 9.92 8.15; F2 12.00 9.76 6.64; O3 10.23 11.32 8.51; C4 8.98 11.44 8.32; C5 8.45 12.84 8.65; F6 8.69 13.12 9.94; F7 9.07 13.75 7.91; F8 7.14 12.94 8.43; C9 8.12 10.45 7.88; C10 8.64 9.18 7.64; C11 7.70 8.03 7.22; F12 6.45 8.46 7.03; F13 8.14 7.48 6.09; F14 7.68 7.09 8.17; O15 9.84 8.84 7.77; H16 7.07 10.66 7.75; O17 12.74 11.03 8.80; C18 13.62 10.76 9.65; C19 14.66 11.88 9.84; F20 15.24 12.18 8.68; F21 15.62 11.53 10.71; F22 14.05 12.97 10.31; C23 13.72 9.58 10.40; C24 12.73 8.63 10.24; C25 12.75 7.35 11.08; F26 13.80 7.31 11.91; F27 11.64 7.28 11.82; F28 12.80 6.27 10.29; O29 11.75 8.68 9.43; H30 14.51 9.44 11.11"}, {"state": "AlF₃", "formula": "AlF₃", "bonded_neighbours_Å": {"Al1": "F4 1.63, F3 1.63, F2 1.63"}, "bader_charges_e": {"Al1": 2.6, "F4": -0.87}}]}, "notes_on_the_results": {"doubts": ["In the surface with 2 hfac on its Al atom and 2 F fewer the ligands come within 2.9 Å of their periodic images, so its energy is that of a crowded layer."]}, "run_times": ["r²SCAN+rVV10 relaxation in our DFT code, with the learned potential PET-MAD choosing the steps, 16 runs (100 to 130 atoms): 39 to 120 s each on 16 vCPUs (AMD EPYC, Intel Xeon).", "r²SCAN+rVV10 single point in our DFT code, with a search for lower electronic states, 16 runs (100 to 130 atoms): 46 to 218 s each on 16 vCPUs (AMD EPYC, Intel Xeon).", "search for low forms with the learned potential PET-MAD and D3(BJ), 5 runs (100 to 130 atoms): 1,223 to 3,683 s each on 16 vCPUs (AMD EPYC).", "search for low forms with the learned potential PET-MAD and D3(BJ), 4 runs (100 to 104 atoms): 1,318 to 2,254 s each on 32 vCPUs (AMD EPYC).", "rev-vdW-DF2 single point in our DFT code, with a search for lower electronic states, 5 runs (100 to 130 atoms): 31 to 104 s each on 16 vCPUs (AMD EPYC, Intel Xeon).", "RPBE single point in our DFT code, with a search for lower electronic states, 5 runs (100 to 130 atoms): 21 to 107 s each on 16 vCPUs (AMD EPYC, Intel Xeon).", "HSE06-D3(BJ) single point in our DFT code, with a search for lower electronic states, 4 runs (100 to 130 atoms): 11 to 14 s each on one H200.", "ωB97M-V single point in our DFT code, with a search for lower electronic states, 4 runs (100 to 130 atoms): 27 to 34 s each on one H200.", "search for a molecule's low forms with the learned potential OrbMol-v2, 4 runs (2 to 30 atoms): 16 to 238 s each on 8 vCPUs (AMD EPYC).", "r²SCAN+rVV10 relaxation of a molecule in our DFT code, with the learned potential OrbMol-v2 choosing the steps, 4 runs (2 to 30 atoms): 12 to 60 s each on 16 vCPUs (AMD EPYC).", "r²SCAN+rVV10 single point of a molecule in our DFT code, with a search for lower electronic states, 2 runs (15 to 30 atoms): 29 to 62 s each on 16 vCPUs (AMD EPYC).", "rev-vdW-DF2 single point of a molecule in our DFT code, with a search for lower electronic states, 2 runs (15 to 30 atoms): 20 to 34 s each on 16 vCPUs (AMD EPYC).", "RPBE single point of a molecule in our DFT code, with a search for lower electronic states, 2 runs (15 to 30 atoms): 13 to 21 s each on 16 vCPUs (AMD EPYC).", "HSE06-D3(BJ) single point of a molecule in our DFT code, with a search for lower electronic states (15 atoms): 19 s on one H200.", "ωB97M-V single point of a molecule in our DFT code, with a search for lower electronic states, 2 runs (15 to 30 atoms): 22 to 29 s each on one H200.", "r²SCAN+rVV10 single point of a molecule in our DFT code, with a search for lower electronic states, 2 runs (2 to 4 atoms): 29 to 32 s each on 8 vCPUs (AMD EPYC).", "rev-vdW-DF2 single point of a molecule in our DFT code, with a search for lower electronic states, 2 runs (2 to 4 atoms): 18 s each on 8 vCPUs (AMD EPYC).", "RPBE single point of a molecule in our DFT code, with a search for lower electronic states, 2 runs (2 to 4 atoms): 9 to 10 s each on 8 vCPUs (AMD EPYC).", "HSE06-D3(BJ) single point of a molecule in our DFT code, with a search for lower electronic states, 2 runs (2 to 4 atoms): 19 to 20 s each on 8 vCPUs (AMD EPYC).", "ωB97M-V single point of a molecule in our DFT code, with a search for lower electronic states, 2 runs (2 to 4 atoms): 63 to 66 s each on 8 vCPUs (AMD EPYC).", "HSE06-D3(BJ) single point in our DFT code, with a search for lower electronic states (100 atoms): 17 s on one H100.", "ωB97M-V single point in our DFT code, with a search for lower electronic states (100 atoms): 36 s on one H100.", "HSE06-D3(BJ) single point of a molecule in our DFT code, with a search for lower electronic states (30 atoms): 20 s on one H100."]}